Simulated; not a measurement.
{"formula": "MgO", "crystal": "MgO", "space_group": "Fm-3m", "property": "how much a point defect lowers the lattice thermal conductivity", "of": {"defect": "Ni on Mg's site", "site": "4a (0, 0, 0)", "charge": 0, "unpaired_electrons": 2, "guest's_distance_from_that_site_in_r²SCAN_Å": 0.0, "masses_amu": {"Ni": 58.7, "Mg": 24.3}, "1e20_per_cm3_as_percent_of_the_atoms": 0.092}, "series": ["Defects on Mg's site in MgO, at a charge of 0, as scatterers of heat", "Ni on Mg's site in MgO, at each charge, as a scatterer of heat", "Ni on Mg's site in different crystals, at a charge of 0, as a scatterer of heat"], "method": {"programs": "VASP 6.6.1 for the forces, phono3py 4.13 for three-phonon scattering and the Boltzmann equation, FourPhonon 1.3 for four-phonon scattering, and our own scripts for the sum over the three lowest branches, isotope scattering (by Tamura's formula), relaxations, force constants and T-matrix", "steps": ["The defect's spin and starting structure were taken from a separate search of ours in VASP, among several structures. By that search's energies in r²SCAN, set against HSE06's band edges, this is its stable charge for Fermi levels from 1.5 to 5.64 eV above the valence-band top, in a gap of 6.54 eV.", "It was relaxed in r²SCAN in supercells of 64 and 216 sites, and from r²SCAN's structure in HSE06 and in PBEsol in 64, each at that method's own lattice constants, with its spin held. Since one k-point can distort a defect in the small supercell, r²SCAN relaxed it there with 4 symmetric ones, and the force that one alone then leaves was taken out of the other two methods' relaxations. Its distances and stretching constants are given for the large supercell in r²SCAN, and for the small one in the other two. ", "In each of those, force constants were calculated for the guest and its first neighbours, and for any far-moved or spin-bearing atoms and their neighbours, by moves of ±0.02 Å, with symmetry used for equivalent atoms. In r²SCAN's small supercell that was done for the nearest 19 atoms, out to about the second neighbours, and every method takes the outer ones' part from there. HSE06 and PBEsol take the change from the small supercell to the large one from r²SCAN. Further out, to about 8 Å, the change in the force constants comes from the defect's strain and the pure crystal's third-order constants.", "Each phonon's rate of scattering is the T-matrix's, which holds to all orders for one defect in an endless crystal (after Mingo and others, 2010). It's averaged over the defect's orientations, multiplied by the concentration, and added to the phonon's other rates. A rate that is given for a frequency is a weighted mean over the phonons within about 12% of it, each scaled to it as the fourth power (or within about 20% and as the square, for the pure crystal's). So near a sharp resonance it can be far from the rate at that very frequency. Mass and bonds interfere, so their separate parts don't add up to the whole. A resonance here is a frequency at which one scattering channel's phase shift rises through an odd multiple of π/2, where that channel scatters as strongly as it can. It may be sharp or very broad, and is counted only if the shift goes on by at least 0.1π before it falls back. The shifts are found with the crystal's spectrum smoothed over about 0.2% of its highest frequency, so a resonance that needs a sharper feature of that spectrum, such as a flat band's edge, isn't counted. In 200 tests on coarser grids of frequencies and wavevectors, 96% gave the same result within 3%. In the others the lowest resonance moved by up to 60%, or was found on only one grid.", "The pure crystal was relaxed in each method, at 0 K and with no thermal expansion. HSE06's was relaxed in r²SCAN with the hybrid's change in the forces and stress added, as found in a supercell of 64 atoms.", "Its harmonic force constants come from moving each atom by ±0.02 Å, in r²SCAN in a supercell of 216 atoms. HSE06's and PBEsol's are those, plus the method's own difference from r²SCAN in 64 atoms. Each supercell has one k-point, away from Γ, and a cutoff of 420 eV. The dipoles' long-range part has VASP's Born charges in PBEsol, and the electronic permittivity in r²SCAN from our DFT code. It's multiplied by 1.01 in HSE06 and 0.92 in PBEsol, as fitted to their distant force constants.", "Its third- and fourth-order constants were fitted to the forces in small, randomly shaken supercells, in r²SCAN and in PBEsol. HSE06 has no fit of its own. It takes r²SCAN's, with the third order multiplied by 0.98, the ratio of the two methods' cubic forces in one shaken supercell.", "The conductivity is the lattice's alone, with three-phonon, four-phonon and natural isotope scattering, and is a mean over directions unless one is named. Relaxation times were summed over a mesh of 29,791 wavevectors, except in the three lowest branches, which our own script summed over 6,000 distinct ones that crowd towards Γ. There the three- and four-phonon rates are interpolated, with the three-phonon ones near Γ calculated on meshes two and four times as fine. For longer waves than were calculated, both are taken to fall as the square of the frequency. What the full solution of the Boltzmann equation adds to the relaxation times' result was taken from a mesh of 9,261 wavevectors, and the tunnelling between branches was added."], "known_error": "This method missed our pass mark against measurements at 300 K. For 11 impurities that give few free carriers, r²SCAN's added thermal resistivity is typically off by a factor of 1.6, either way, where the mark was 1.5. The worst three are off by 2.5 to 3, and the conductivity itself typically by 22%. Of 21 pairs of their samples that differ clearly, 15 are in the right order. A twelfth impurity gave no result. No oxide is in that check. The change in the force constants is cut off beyond the nearest atoms, in every method alike. Against r²SCAN's own forces for a frozen sound wave, on ten dopants, that put the bonds' part of the scattering off by about 10% in the middle of the acoustic band, and by a typical factor of 1.5 (2.7 at worst) at the lowest frequencies tested, either way. Against published calculations of 12 defects, r²SCAN's added resistivity is within 40% for nine. For three shallow dopants it's about two to four times smaller than theirs, which we haven't explained."}, "results": {"r²SCAN": {"mean_conductivity_at_300_K_W_per_m_K": {"pure": 50.4, "1e17 per cm³": 50.3, "1e18 per cm³": 50.2, "1e19 per cm³": 49.2, "1e20 per cm³": 42.8, "1e21 per cm³": 26.2}, "defects_per_cm3_that_lower_it_by": {"a tenth": 5.6e+19, "half": "over 1e21"}, "with_1e20_defects_per_cm3": {"fall_at_300_K_percent": 15, "added_thermal_resistivity_at_300_K_m_K_per_kW": 3.5, "conductivity_at_300_K_with_part_of_the_scattering_W_per_m_K": {"the change of mass alone": 43.3, "the change of the bonds alone": 49.5}, "other_conductivities_W_per_m_K": {"at 200 K": {"pure": 81.8, "with_defects": 63.5}, "at 400 K": {"pure": 36.0, "with_defects": 32.0}, "at 600 K": {"pure": 22.3, "with_defects": 20.7}, "with boundaries that limit free paths to 20 nm, at 300 K": {"pure": 19.7, "with_defects": 18.2}, "with boundaries that limit free paths to 100 nm, at 300 K": {"pure": 32.9, "with_defects": 28.5}, "with boundaries that limit free paths to 1000 nm, at 300 K": {"pure": 44.2, "with_defects": 37.2}}, "below_which_half_of_the_heat_is_carried_by_relaxation_times_at_300_K": {"frequency_THz": {"pure": 6.9}, "free_path_nm": {"pure": 33}}, "mean_scattering_rates_of_phonons_at_300_K_per_ns": {"2 THz": {"by_the_defects": 0.22, "by_their_mass_alone": 0.21, "by_their_bonds_alone": 0.018, "in_the_pure_crystal": 55}, "3 THz": {"by_the_defects": 1.4, "by_their_mass_alone": 1.5, "by_their_bonds_alone": 0.091, "in_the_pure_crystal": 140}, "4 THz": {"by_the_defects": 6.7, "by_their_mass_alone": 7.8, "by_their_bonds_alone": 0.28, "in_the_pure_crystal": 300}, "6 THz": {"by_the_defects": 110, "by_their_mass_alone": 150, "by_their_bonds_alone": 1.3, "in_the_pure_crystal": 330}, "8 THz": {"by_the_defects": 46, "by_their_mass_alone": 41, "by_their_bonds_alone": 7.1, "in_the_pure_crystal": 370}, "12 THz": {"by_the_defects": 26, "by_their_mass_alone": 18, "by_their_bonds_alone": 16, "in_the_pure_crystal": 540}}}, "lowest_resonance": {"frequency_THz": 6.6}, "the_guest's_neighbours": [{"to": "6 O", "distance_Å": 2.11, "stretching_constant_eV_per_Å2": 2.3}], "Mg's_neighbours_in_the_pure_crystal": [{"to": "6 O", "distance_Å": 2.1, "stretching_constant_eV_per_Å2": 1.4}], "principal_stiffnesses_against_moving_that_atom_alone_eV_per_Å2": {"Ni": [12.7, 12.7, 12.7], "Mg in the pure crystal": [12.3, 12.3, 12.3]}}, "HSE06": {"mean_conductivity_at_300_K_W_per_m_K": {"pure": 51.2, "1e17 per cm³": 51.2, "1e18 per cm³": 51.1, "1e19 per cm³": 50.1, "1e20 per cm³": 43.8, "1e21 per cm³": 27.2}, "defects_per_cm3_that_lower_it_by": {"a tenth": 6e+19, "half": "over 1e21"}, "with_1e20_defects_per_cm3": {"fall_at_300_K_percent": 14, "added_thermal_resistivity_at_300_K_m_K_per_kW": 3.3, "conductivity_at_300_K_with_part_of_the_scattering_W_per_m_K": {"the change of mass alone": 44.1, "the change of the bonds alone": 50.6}, "other_conductivities_W_per_m_K": {"at 200 K": {"pure": 83.3, "with_defects": 65.3}, "at 400 K": {"pure": 36.7, "with_defects": 32.8}, "at 600 K": {"pure": 22.6, "with_defects": 21.0}, "with boundaries that limit free paths to 20 nm, at 300 K": {"pure": 19.8, "with_defects": 18.4}, "with boundaries that limit free paths to 100 nm, at 300 K": {"pure": 33.2, "with_defects": 28.9}, "with boundaries that limit free paths to 1000 nm, at 300 K": {"pure": 44.8, "with_defects": 38.0}}, "below_which_half_of_the_heat_is_carried_by_relaxation_times_at_300_K": {"frequency_THz": {"pure": 6.8}, "free_path_nm": {"pure": 34}}, "mean_scattering_rates_of_phonons_at_300_K_per_ns": {"2 THz": {"by_the_defects": 0.23, "by_their_mass_alone": 0.22, "by_their_bonds_alone": 0.013, "in_the_pure_crystal": 53}, "3 THz": {"by_the_defects": 1.5, "by_their_mass_alone": 1.5, "by_their_bonds_alone": 0.064, "in_the_pure_crystal": 130}, "4 THz": {"by_the_defects": 6.8, "by_their_mass_alone": 8.1, "by_their_bonds_alone": 0.2, "in_the_pure_crystal": 290}, "6 THz": {"by_the_defects": 110, "by_their_mass_alone": 150, "by_their_bonds_alone": 0.88, "in_the_pure_crystal": 330}, "8 THz": {"by_the_defects": 45, "by_their_mass_alone": 40, "by_their_bonds_alone": 5.9, "in_the_pure_crystal": 370}, "12 THz": {"by_the_defects": 23, "by_their_mass_alone": 18, "by_their_bonds_alone": 12, "in_the_pure_crystal": 540}}}, "lowest_resonance": {"frequency_THz": 6.7}, "the_guest's_neighbours": [{"to": "6 O", "distance_Å": 2.11, "stretching_constant_eV_per_Å2": 2.1}], "Mg's_neighbours_in_the_pure_crystal": [{"to": "6 O", "distance_Å": 2.1, "stretching_constant_eV_per_Å2": 1.3}], "principal_stiffnesses_against_moving_that_atom_alone_eV_per_Å2": {"Ni": [12.9, 12.9, 12.9], "Mg in the pure crystal": [12.3, 12.3, 12.3]}}, "PBEsol": {"mean_conductivity_at_300_K_W_per_m_K": {"pure": 50.5, "1e17 per cm³": 50.5, "1e18 per cm³": 50.4, "1e19 per cm³": 49.3, "1e20 per cm³": 42.3, "1e21 per cm³": 24.7}, "defects_per_cm3_that_lower_it_by": {"a tenth": 5e+19, "half": 9.3e+20}, "with_1e20_defects_per_cm3": {"fall_at_300_K_percent": 16, "added_thermal_resistivity_at_300_K_m_K_per_kW": 3.9, "conductivity_at_300_K_with_part_of_the_scattering_W_per_m_K": {"the change of mass alone": 43.4, "the change of the bonds alone": 49.0}, "other_conductivities_W_per_m_K": {"at 200 K": {"pure": 81.1, "with_defects": 61.8}, "at 400 K": {"pure": 36.2, "with_defects": 31.8}, "at 600 K": {"pure": 22.3, "with_defects": 20.5}, "with boundaries that limit free paths to 20 nm, at 300 K": {"pure": 20.0, "with_defects": 18.3}, "with boundaries that limit free paths to 100 nm, at 300 K": {"pure": 33.5, "with_defects": 28.6}, "with boundaries that limit free paths to 1000 nm, at 300 K": {"pure": 44.8, "with_defects": 37.1}}, "below_which_half_of_the_heat_is_carried_by_relaxation_times_at_300_K": {"frequency_THz": {"pure": 6.9}, "free_path_nm": {"pure": 30}}, "mean_scattering_rates_of_phonons_at_300_K_per_ns": {"2 THz": {"by_the_defects": 0.26, "by_their_mass_alone": 0.24, "by_their_bonds_alone": 0.024, "in_the_pure_crystal": 55}, "3 THz": {"by_the_defects": 1.7, "by_their_mass_alone": 1.7, "by_their_bonds_alone": 0.12, "in_the_pure_crystal": 150}, "4 THz": {"by_the_defects": 8.5, "by_their_mass_alone": 9.1, "by_their_bonds_alone": 0.4, "in_the_pure_crystal": 290}, "6 THz": {"by_the_defects": 130, "by_their_mass_alone": 140, "by_their_bonds_alone": 2.2, "in_the_pure_crystal": 310}, "8 THz": {"by_the_defects": 41, "by_their_mass_alone": 34, "by_their_bonds_alone": 13, "in_the_pure_crystal": 350}, "12 THz": {"by_the_defects": 40, "by_their_mass_alone": 17, "by_their_bonds_alone": 26, "in_the_pure_crystal": 550}}}, "lowest_resonance": {"frequency_THz": 6.3}, "the_guest's_neighbours": [{"to": "6 O", "distance_Å": 2.11, "stretching_constant_eV_per_Å2": 2.0}], "Mg's_neighbours_in_the_pure_crystal": [{"to": "6 O", "distance_Å": 2.1, "stretching_constant_eV_per_Å2": 1.3}], "principal_stiffnesses_against_moving_that_atom_alone_eV_per_Å2": {"Ni": [11.5, 11.5, 11.5], "Mg in the pure crystal": [11.8, 11.8, 11.8]}}}, "agreement": "At 300 K, 1e20 of these defects per cm³ lower the mean conductivity by 15% in r²SCAN, 14% in HSE06 and 16% in PBEsol. So the methods agree closely on the added resistivity, whose largest value is 1.17 times the smallest. Beside that of the Mg that it replaces, the guest's mean stiffness is 3% higher in r²SCAN, 5% higher in HSE06 and 2% lower in PBEsol. In every method the change of mass alone scatters more than that of the bonds. The lowest resonance is at 6.6 THz in r²SCAN, 6.7 THz in HSE06 and 6.3 THz in PBEsol.", "structure": {"host": {"cell_in_Å": {"r²SCAN": {"a": 4.193}, "HSE06": {"a": 4.197}, "PBEsol": {"a": 4.208}}, "sites_in_r²SCAN": [["Mg", "4a", 0.0, 0.0, 0.0], ["O", "4b", 0.5, 0.5, 0.5]], "starting_structure": "a measured one from the Crystallography Open Database"}, "the_guest's_place_in_r²SCAN_as_fractions_of_the_cell": [0.0, 0.0, 0.0], "nearby_atoms_in_r²SCAN_in_Å_from_the_guest_with_x_along_a_and_y_in_the_plane_of_a_and_b": [["Ni", 0.0, 0.0, 0.0], ["O", 0.0, 0.0, 2.11], ["O", 0.0, 2.11, 0.0], ["O", -2.11, 0.0, 0.0], ["O", 2.11, 0.0, 0.0], ["O", 0.0, -2.11, 0.0], ["O", 0.0, 0.0, -2.11], ["Mg", 2.09, 2.09, 0.0], ["Mg", -2.09, -2.09, 0.0], ["Mg", -2.09, 0.0, -2.09], ["Mg", 0.0, 2.09, -2.09], ["Mg", 2.09, 0.0, 2.09], ["Mg", 0.0, -2.09, 2.09], ["Mg", 2.09, -2.09, 0.0], ["Mg", 0.0, -2.09, -2.09], ["Mg", 2.09, 0.0, -2.09], ["Mg", -2.09, 2.09, 0.0], ["Mg", -2.09, 0.0, 2.09], ["Mg", 0.0, 2.09, 2.09]]}, "notes": {"on all the methods": ["These values are for this defect alone, spread at random, with no clusters or precipitates. The higher concentrations may be far more than the crystal can dissolve.", "Scattering by the defect's spin, or by its hopping between equivalent distortions, is left out.", "Spin–orbit coupling is left out.", "In r²SCAN, the added resistivity at 1e20 per cm³ changes by 0.75% without the finest mesh of wavevectors, by relaxation times, and by 0.66% if the second neighbours' own force constants come from the strain alone.", "The pure crystal's own force constants and scattering rates were calculated once beforehand, in 138 core-hours, which the runs below leave out."]}, "run_times": ["r²SCAN relaxation in VASP, 2 runs (64 to 216 atoms): 799 to 3,683 s each on 32 vCPUs (AMD EPYC, Intel Xeon).", "r²SCAN relaxation in VASP (64 atoms): 304 s on 16 vCPUs (AMD EPYC).", "r²SCAN force constants in VASP (64 atoms): 977 s on 16 vCPUs (AMD EPYC).", "the change in the force constants, and the supercell's stability, 4 runs: 2 to 3 s each on 4 vCPUs (AMD EPYC, Intel Xeon).", "r²SCAN force constants in VASP, 2 runs (216 atoms): 1,779 to 3,465 s each on 32 vCPUs (AMD EPYC).", "the T-matrix, and the Boltzmann equation in phono3py, 3 runs: 277 to 319 s each on 16 vCPUs (AMD EPYC, Intel Xeon).", "the scattering's phase shifts, for any resonances, 3 runs: 66 to 77 s each on 16 vCPUs (AMD EPYC, Intel Xeon).", "HSE06 relaxation in VASP (64 atoms): 322 s on 16 vCPUs (Intel Xeon).", "HSE06 single point, with the orbitals' phases, in VASP (64 atoms): 237 s on 16 vCPUs (Intel Xeon).", "HSE06 force constants in VASP (64 atoms): 1,584 s on 16 vCPUs (AMD EPYC).", "PBEsol relaxation in VASP (64 atoms): 256 s on 16 vCPUs (AMD EPYC).", "PBEsol force constants in VASP (64 atoms): 333 s on 16 vCPUs (AMD EPYC)."]}